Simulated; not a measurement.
{"formula": "C15H19NO2S", "space_group": "P-1", "property": "electric field gradients and quadrupole couplings", "method": {"name": "r²SCAN+rVV10", "program": "dft", "known_error": "In our tests on 74 crystals, 83 quadrupole couplings of various elements lay typically 10% from the measured ones, and within 25% four times in five, though small ones can be far off."}, "notes": ["The gradients are for atoms at rest. Vzz is the tensor's principal value of largest size. A coupling is the size of eQVzz/h, for the isotope's tabulated quadrupole moment Q (Stone, IAEA, INDC(NDS)-0833, 2021). A site's number counts its element's sites in the structure's order.", "Our tests had no ²H, and no ¹⁴N in a molecule. Where water or a CH₃, NH₃ or NH₄ group turns, a measured coupling is an average, and can be far smaller.", "The remaining notes are on the crystal's structure and ground state.", "In a crystal of molecules, the gap in r²SCAN+rVV10 was typically 35 to 45% narrower than by G₀W₀ in our tests."], "structure": {"cell": {"a": 6.086, "b": 8.258, "c": 13.256, "alpha": 87.02, "beta": 77.76, "gamma": 76.98}, "sites": [["C", "2i", 0.0242, 0.236, 0.3513], ["C", "2i", 0.0416, 0.2752, 0.5264], ["C", "2i", 0.0578, 0.2946, 0.7118], ["C", "2i", 0.1483, 0.343, 0.7903], ["C", "2i", 0.1644, 0.3074, 0.6081], ["C", "2i", 0.1869, 0.1591, 0.255], ["C", "2i", 0.2988, 0.9365, 0.8753], ["C", "2i", 0.3356, 0.2733, 0.191], ["C", "2i", 0.3499, 0.4025, 0.7663], ["C", "2i", 0.3525, 0.0954, 0.4079], ["C", "2i", 0.3693, 0.3631, 0.585], ["C", "2i", 0.3515, 0.28, 0.0744], ["C", "2i", 0.4023, 0.0565, 0.2935], ["C", "2i", 0.4609, 0.411, 0.6637], ["C", "2i", 0.4432, 0.8425, 0.7793], ["H", "2i", 0.0404, 0.8311, 0.4485], ["H", "2i", 0.0829, 0.6428, 0.6614], ["H", "2i", 0.1003, 0.7511, 0.2686], ["H", "2i", 0.0598, 0.3358, 0.87], ["H", "2i", 0.091, 0.8486, 0.6156], ["H", "2i", 0.1005, 0.617, 0.476], ["H", "2i", 0.1082, 0.0921, 0.2091], ["H", "2i", 0.1139, 0.9748, 0.8783], ["H", "2i", 0.2859, -0.0066, 0.4523], ["H", "2i", 0.2636, 0.1934, 0.0485], ["H", "2i", 0.2955, 0.3976, 0.2235], ["H", "2i", 0.2968, 0.4036, 0.0426], ["H", "2i", 0.3658, 0.0432, 0.89], ["H", "2i", 0.342, 0.7786, 0.7429], ["H", "2i", 0.4183, 0.4426, 0.8275], ["H", "2i", 0.3839, 0.5403, 0.3553], ["H", "2i", 0.4539, 0.3722, 0.5049], ["H", "2i", 0.4496, 0.9231, 0.2793], ["H", "2i", 0.5046, 0.1084, 0.4352], ["O", "2i", 0.2288, 0.6599, 0.9712], ["O", "2i", 0.3024, 0.8742, 0.0765], ["N", "2i", 0.1753, 0.2503, 0.4218], ["S", "2i", 0.347, 0.7924, 0.9775]], "relaxed_in": "r²SCAN+rVV10", "starting_structure": "a measured one from the Crystallography Open Database"}, "values": {"sites": {"C1": {"Vzz_1e21_V_per_m2": 2.22, "asymmetry": 0.32}, "C2": {"Vzz_1e21_V_per_m2": 1.82, "asymmetry": 0.39}, "C3": {"Vzz_1e21_V_per_m2": 2.77, "asymmetry": 0.17}, "C4": {"Vzz_1e21_V_per_m2": 3.24, "asymmetry": 0.04}, "C5": {"Vzz_1e21_V_per_m2": 2.95, "asymmetry": 0.34}, "C6": {"Vzz_1e21_V_per_m2": -0.81, "asymmetry": 0.19}, "C7": {"Vzz_1e21_V_per_m2": 1.91, "asymmetry": 0.35}, "C8": {"Vzz_1e21_V_per_m2": 1.06, "asymmetry": 0.78}, "C9": {"Vzz_1e21_V_per_m2": 2.96, "asymmetry": 0.1}, "C10": {"Vzz_1e21_V_per_m2": 2.07, "asymmetry": 0.18}, "C11": {"Vzz_1e21_V_per_m2": 2.7, "asymmetry": 0.09}, "C12": {"Vzz_1e21_V_per_m2": 2.13, "asymmetry": 0.46}, "C13": {"Vzz_1e21_V_per_m2": -0.94, "asymmetry": 0.1}, "C14": {"Vzz_1e21_V_per_m2": 3.0, "asymmetry": 0.12}, "C15": {"Vzz_1e21_V_per_m2": 0.94, "asymmetry": 0.72}, "H1": {"Vzz_1e21_V_per_m2": 2.51, "asymmetry": 0.07, "isotope": "2H", "quadrupole_coupling_size_MHz": 0.173, "highest_NQR_line_MHz": 0.133}, "H2": {"Vzz_1e21_V_per_m2": 2.72, "asymmetry": 0.04, "isotope": "2H", "quadrupole_coupling_size_MHz": 0.188, "highest_NQR_line_MHz": 0.142}, "H3": {"Vzz_1e21_V_per_m2": 2.81, "asymmetry": 0.06, "isotope": "2H", "quadrupole_coupling_size_MHz": 0.194, "highest_NQR_line_MHz": 0.149}, "H4": {"Vzz_1e21_V_per_m2": 2.79, "asymmetry": 0.05, "isotope": "2H", "quadrupole_coupling_size_MHz": 0.193, "highest_NQR_line_MHz": 0.147}, "H5": {"Vzz_1e21_V_per_m2": 2.51, "asymmetry": 0.05, "isotope": "2H", "quadrupole_coupling_size_MHz": 0.174, "highest_NQR_line_MHz": 0.133}, "H6": {"Vzz_1e21_V_per_m2": 2.65, "asymmetry": 0.06, "isotope": "2H", "quadrupole_coupling_size_MHz": 0.183, "highest_NQR_line_MHz": 0.14}, "H7": {"Vzz_1e21_V_per_m2": 2.84, "asymmetry": 0.03, "isotope": "2H", "quadrupole_coupling_size_MHz": 0.196, "highest_NQR_line_MHz": 0.149}, "H8": {"Vzz_1e21_V_per_m2": 2.72, "asymmetry": 0.02, "isotope": "2H", "quadrupole_coupling_size_MHz": 0.188, "highest_NQR_line_MHz": 0.142}, "H9": {"Vzz_1e21_V_per_m2": 2.56, "asymmetry": 0.04, "isotope": "2H", "quadrupole_coupling_size_MHz": 0.177, "highest_NQR_line_MHz": 0.134}, "H10": {"Vzz_1e21_V_per_m2": 2.74, "asymmetry": 0.04, "isotope": "2H", "quadrupole_coupling_size_MHz": 0.189, "highest_NQR_line_MHz": 0.144}, "H11": {"Vzz_1e21_V_per_m2": 2.77, "asymmetry": 0.03, "isotope": "2H", "quadrupole_coupling_size_MHz": 0.191, "highest_NQR_line_MHz": 0.145}, "H12": {"Vzz_1e21_V_per_m2": 2.63, "asymmetry": 0.02, "isotope": "2H", "quadrupole_coupling_size_MHz": 0.182, "highest_NQR_line_MHz": 0.137}, "H13": {"Vzz_1e21_V_per_m2": 2.65, "asymmetry": 0.03, "isotope": "2H", "quadrupole_coupling_size_MHz": 0.183, "highest_NQR_line_MHz": 0.139}, "H14": {"Vzz_1e21_V_per_m2": 2.76, "asymmetry": 0.03, "isotope": "2H", "quadrupole_coupling_size_MHz": 0.19, "highest_NQR_line_MHz": 0.144}, "H15": {"Vzz_1e21_V_per_m2": 2.89, "asymmetry": 0.07, "isotope": "2H", "quadrupole_coupling_size_MHz": 0.2, "highest_NQR_line_MHz": 0.153}, "H16": {"Vzz_1e21_V_per_m2": 2.82, "asymmetry": 0.07, "isotope": "2H", "quadrupole_coupling_size_MHz": 0.195, "highest_NQR_line_MHz": 0.15}, "H17": {"Vzz_1e21_V_per_m2": 2.86, "asymmetry": 0.05, "isotope": "2H", "quadrupole_coupling_size_MHz": 0.198, "highest_NQR_line_MHz": 0.151}, "H18": {"Vzz_1e21_V_per_m2": 2.74, "asymmetry": 0.04, "isotope": "2H", "quadrupole_coupling_size_MHz": 0.19, "highest_NQR_line_MHz": 0.144}, "H19": {"Vzz_1e21_V_per_m2": 2.77, "asymmetry": 0.03, "isotope": "2H", "quadrupole_coupling_size_MHz": 0.191, "highest_NQR_line_MHz": 0.145}, "O1": {"Vzz_1e21_V_per_m2": 12.2, "asymmetry": 0.1, "isotope": "17O", "quadrupole_coupling_size_MHz": 7.55, "highest_NQR_line_MHz": 2.26}, "O2": {"Vzz_1e21_V_per_m2": 12.1, "asymmetry": 0.02, "isotope": "17O", "quadrupole_coupling_size_MHz": 7.5, "highest_NQR_line_MHz": 2.25}, "N": {"Vzz_1e21_V_per_m2": -10.9, "asymmetry": 0.03, "Vzz_axis": "at 70° to its shortest bond (to C)", "isotope": "14N", "quadrupole_coupling_size_MHz": 5.36, "highest_NQR_line_MHz": 4.06}, "S": {"Vzz_1e21_V_per_m2": 2.11, "asymmetry": 0.5, "isotope": "33S", "quadrupole_coupling_size_MHz": 3.55, "highest_NQR_line_MHz": 1.85}}}, "ground_state": {"method": "r²SCAN+rVV10", "program": "dft", "energy_above_hull_meV_per_atom": 183, "magnetic_order": "none"}, "notes_on_the_results": {"notes": ["By Löwdin's projections, N's p orbital along the axis of Vzz holds 1.68 electrons, and the two across it 1.13 each on average. These counts move charge from anions to cations, so they compare only between sites with like neighbours, and to about 0.03 electron. In our tests such counts followed large changes of a gradient, but not always those of about 10%.", "The remaining notes are on the crystal's structure and ground state.", "Its volume ends 7% smaller than in the measured structure from which it began. The calculation leaves out thermal and zero-point expansion."]}, "run_times": {"this_property": ["r²SCAN+rVV10 single point with electric field gradients (76 atoms, 72 k-points): 40 s on 16 vCPUs (Intel Xeon).", "r²SCAN+rVV10 single point (76 atoms, 72 k-points): 59 s on 16 vCPUs (Intel Xeon).", "Together these used 26 vCPU-minutes."]}}